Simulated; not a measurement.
{"formula": "GaF3", "space_group": "R-3c", "property": "infrared spectrum", "method": {"name": "r²SCAN, from the harmonic vibrations at Γ and the Born charges", "program": "dft", "known_error": "In our tests of r²SCAN on 200 measured infrared and Raman lines of 41 crystals, half of the frequencies were within 1.6% and nine in ten within 7%, soft ones worst, but no intensity was compared with a measurement."}, "notes": ["By symmetry, the optical modes are A1g + 3Eg, seen in Raman spectra alone; 2A2u + 4Eu, seen in infrared spectra alone; and 2A1u + 2A2g, seen in neither.", "The lines are at their harmonic, transverse frequencies. Stability away from Γ wasn't calculated. Intensities are areas, averaged over directions and for a mole of the formula as it's written. A relative one has the largest as 100, and is null where symmetry forbids the line. Brackets give the direction of the field that is absorbed. Only the main shares of the kinetic energy are given. A line with no motion named may still stretch bonds.", "The remaining notes are on the crystal's structure and ground state.", "The gap of a halide in r²SCAN is typically 25 to 35% too narrow, by our tests."], "values": {"infrared_active_lines": 6, "strongest_line_cm-1": 569, "its_intensity_km_per_mol": 339, "total_intensity_km_per_mol": 1075, "highest_polar_longitudinal_frequency_cm-1": 666, "lines": [{"frequency_cm-1": 147, "symmetry": "Eg", "relative_intensity": null, "raman_active": true, "kinetic_energy": "F 100%"}, {"frequency_cm-1": 189, "symmetry": "Eu (⊥ c)", "relative_intensity": 14, "raman_active": false, "kinetic_energy": "F 94%"}, {"frequency_cm-1": 217, "symmetry": "A2u (∥ c)", "relative_intensity": 46, "raman_active": false, "kinetic_energy": "F 67%, Ga 33%"}, {"frequency_cm-1": 221, "symmetry": "Eu (⊥ c)", "relative_intensity": 41, "raman_active": false, "kinetic_energy": "Ga 61%, F 39%"}, {"frequency_cm-1": 230, "symmetry": "A1u", "relative_intensity": null, "raman_active": false, "kinetic_energy": "F 69%, Ga 31%"}, {"frequency_cm-1": 237, "symmetry": "A1g", "relative_intensity": null, "raman_active": true, "kinetic_energy": "F 100%"}, {"frequency_cm-1": 308, "symmetry": "A2g", "relative_intensity": null, "raman_active": false, "kinetic_energy": "F 100%"}, {"frequency_cm-1": 337, "symmetry": "Eg", "relative_intensity": null, "raman_active": true, "kinetic_energy": "F 100%"}, {"frequency_cm-1": 362, "symmetry": "Eu (⊥ c)", "relative_intensity": 51, "raman_active": false, "kinetic_energy": "Ga 68%, F 32%"}, {"frequency_cm-1": 370, "symmetry": "A1u", "relative_intensity": null, "raman_active": false, "kinetic_energy": "Ga 69%, F 31%"}, {"frequency_cm-1": 420, "symmetry": "Eg", "relative_intensity": null, "raman_active": true, "kinetic_energy": "F 100%", "motion": "stretches Ga–F"}, {"frequency_cm-1": 556, "symmetry": "A2u (∥ c)", "relative_intensity": 65, "raman_active": false, "kinetic_energy": "F 88%", "motion": "stretches Ga–F"}, {"frequency_cm-1": 569, "symmetry": "Eu (⊥ c)", "relative_intensity": 100, "raman_active": false, "kinetic_energy": "F 90%", "motion": "stretches Ga–F"}, {"frequency_cm-1": 663, "symmetry": "A2g", "relative_intensity": null, "raman_active": false, "kinetic_energy": "F 100%", "motion": "stretches Ga–F"}]}, "structure": {"cell": {"a": 4.936, "c": 13.1}, "sites": [["Ga", "6b", 0, 0, 0], ["F", "18e", 0.3805, 0, 0.25]], "relaxed_in": "r²SCAN", "starting_structure": "a measured one from the Crystallography Open Database"}, "ground_state": {"method": "r²SCAN", "program": "dft", "energy_above_hull_meV_per_atom": 0, "magnetic_order": "none"}, "notes_on_the_results": {"notes": ["The Born charges, as means over directions and each element's atoms, are 3.21 for Ga and −1.07 for F."]}, "run_times": {"this_property": ["r²SCAN DFPT Γ-point phonons, permittivity and Born charges with their ground state (8 atoms, 100 k-points, 100-point k-mesh for the density and further k-points of its own for the field's response): 25 s on 4 vCPUs (AMD EPYC)."]}}